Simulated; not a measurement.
{"formula": "SiAs2Te4", "space_group": "R-3m", "property": "band gap", "method": {"name": "HSE06, without phonons or spin–orbit coupling, but for the values that name the coupling", "program": "dft", "known_error": "In our tests HSE06 closed several narrow gaps, of up to 0.3 eV, and an optical one of 0.75 eV. A zero can also be false where the real crystal has a lower symmetry."}, "notes": ["The calculation keeps the crystal's symmetry, so it could miss a gap that needs orbitals or charges to order, or atoms to pair."], "caution": "The crystal's structure or ground state is in some doubt; see the notes after the results.", "values": {"band_gap_eV": 0.0, "band_gap_with_spin_orbit_eV": 0.0}, "structure": {"cell": {"a": 4.058, "c": 39.458}, "sites": [["Si", "3a", 0, 0, 0], ["As", "6c", 0, 0, 0.4227], ["Te", "6c", 0, 0, 0.1294], ["Te", "6c", 0, 0, 0.2918]], "relaxed_in": "r²SCAN+rVV10", "starting_structure": "a calculated one from the Alexandria database"}, "ground_state": {"method": "r²SCAN+rVV10", "program": "dft", "energy_above_hull_meV_per_atom": 113, "band_gap_eV": 0.0, "band_gap_with_spin_orbit_eV": 0.0, "magnetic_order": "none"}, "notes_on_the_results": {"notes": ["The bands touch, cross or nearly do, so any gap is under 0.05 eV.", "The band edges aren't followed once the gap has closed, so how far the bands overlap or have crossed is unknown.", "When HSE06 is made self-consistent with spin–orbit coupling, any gap is still under 0.05 eV.", "The remaining notes are on the crystal's structure and ground state.", "The ground state's bands, in r²SCAN+rVV10, touch or overlap only slightly, and that functional can close a real gap."]}, "run_times": {"this_property": ["HSE06 single point with band energies, 3 runs (7 atoms, 100 k-points): from 24 s (bands at 9 k-points) to 28 s (bands at 19 k-points) on 16 vCPUs (AMD EPYC), summing to 76 s.", "HSE06+SOC single point with band energies (7 atoms, 100 k-points, bands at 3 k-points): 97 s on 32 vCPUs (AMD EPYC).", "Together these used 72 vCPU-minutes."]}}